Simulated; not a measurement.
{"formula": "BaMg11Ag", "space_group": "C2/m", "property": "Bader charges", "method": {"name": "r²SCAN, with Bader's analysis of the density", "program": "our DFT code", "known_error": "In our tests on over 100 crystals, our DFT code's and VASP's mean charges of an element differed by 0.01 e in the median, and by about 0.3 e at most, in perchlorates, where our DFT code's match a calculation with all the electrons."}, "notes": ["A Bader charge is not an oxidation state: in a salt it's usually smaller, and in an alloy it also counts how the atoms share the space.", "Our own script averages the atoms' charges, and gives any maximum of the density on a bond between two like atoms of a non-metal or metalloid to those atoms.", "Electrons between the atoms, as in an electride, count as an atom's unless the density has a maximum there."], "caution": "Some of these results are doubtful; see the notes after them.", "values": {"mean_charges_e": {"Ba": 1.01, "Mg": null, "Ag": -4.01}, "mean_basin_volumes_Å3": {"Ba": 30.9, "Mg": 18.6, "Ag": 58.7}, "electrons_outside_the_atoms_per_formula_unit": null}, "structure": {"cell": {"a": 5.79, "b": 14.86, "c": 7.871, "beta": 109.71}, "sites": [["Ba", "2a", 0, 0, 0], ["Mg", "2c", 0, 0, 0.5], ["Mg", "4e", 0.25, 0.25, 0], ["Mg", "8j", 0.1015, 0.3915, 0.2297], ["Mg", "8j", 0.1746, 0.176, 0.3597], ["Ag", "2d", 0, 0.5, 0.5]], "relaxed_in": "r²SCAN", "starting_structure": "a calculated one from the Alexandria database"}, "ground_state": {"method": "r²SCAN", "program": "our DFT code", "energy_above_hull_meV_per_atom": 17, "magnetic_order": "none"}, "notes_on_the_results": {"notes": ["The density has maxima away from the nuclei, whose 2.36 electrons per formula unit belong to no atom.", "Some are so faint that a small change of the density could remove them. Mg has +0.49 e with them and about +0.27 without, so its charge is not settled.", "The basins leave out 8% of the cell, where the density is under 0.001 electrons per bohr³ or belongs to no atom."]}, "run_times": {"this_property": ["Our DFT code, r²SCAN single point with Bader charges (13 atoms, 324 k-points): 33 s on 16 vCPUs (AMD EPYC)."]}}